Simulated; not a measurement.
{"formula": "TaCo2", "space_group": "Fd-3m", "property": "the formation energy and the cohesive energy", "method": {"name": "the RPA on formation and cohesion, starting from the crystal as relaxed in r²SCAN", "program": "VASP 6.6.1", "as_run": ["VASP calculated the energy by the RPA, with exact exchange, on r²SCAN's orbitals, for the structure that r²SCAN relaxed, and moved no atom."], "in_general": "Exact exchange plus correlation in the random-phase approximation (RPA), on r²SCAN's orbitals, for the relaxed crystal, its elements and most free atoms, without vibrations. It takes metals and magnets. In our tests it missed 41 measured formation enthalpies by 0.05 eV per atom on average, and r²SCAN by 0.07. Twelve light insulators' cohesive energies were 0.1 to 0.4 eV per atom below the measurements in Goldzak et al. (2022). VASP gives the exchange and correlation energies. In a second check, our DFT code repeats them for the crystal and most elements, but no free atom. Our own scripts combine and extrapolate runs with several cutoffs, k-meshes, boxes and frozen cores.", "caveats": ["In our two tests on magnetic alloys the RPA was no surer than r²SCAN: both came within 0.02 eV per atom of CoPt's measured formation enthalpy, and bound FePt about 0.1 too strongly.", "The error is judged from the changes with the k-mesh and from tests against a second program. The cohesive energy's error also has an allowance for the free atoms, which is largest, and partly a guess, for an open d shell. Both errors leave out the RPA's own error."]}, "notes": ["VASP calculated the energy by the RPA, with exact exchange, on r²SCAN's orbitals, for the structure that r²SCAN relaxed, and moved no atom.", "In our two tests on magnetic alloys the RPA was no surer than r²SCAN: both came within 0.02 eV per atom of CoPt's measured formation enthalpy, and bound FePt about 0.1 too strongly.", "The energy of TaCo₂ is raised by an estimated 0.05 eV per atom, in step with its pure elements' when their magnetism is taken from PBEsol's orbitals, which give truer moments.", "Each code has its own such shift, which cancels in a formation energy as far as the atoms keep their elements' moments.", "The error is judged from the changes with the k-mesh and from tests against a second program. The cohesive energy's error also has an allowance for the free atoms, which is largest, and partly a guess, for an open d shell. Both errors leave out the RPA's own error. The calculations went as far as 64 k-points for TaCo₂."], "values": {"formation_energy_by_the_RPA_in_eV_per_atom": null, "cohesive_energy_by_the_RPA_in_eV_per_atom": null}, "structure": {"origin_choice": 2, "cell": {"a": 6.754}, "sites": [["Ta", "8a", 0.125, 0.125, 0.125], ["Co", "16d", 0.5, 0.5, 0.5]], "relaxed_in": "r²SCAN", "starting_structure": "a measured one from the Crystallography Open Database"}, "notes_on_the_results": {"notes": ["Formation energy by the RPA: −0.04 ± 0.06 eV per atom, from bcc Ta (space group Im-3m) and ferromagnetic hcp Co (space group P6_3/mmc), whose energies were found beforehand. r²SCAN makes the moments of metallic Co too large, so the magnetic part of its energy is the RPA's on PBEsol's orbitals, which in VASP raises the metal's energy by 0.09 eV for each Co atom. Solid Ta and Co are as r²SCAN+rVV10 relaxed them.", "This result is too unsure to count as a result, since TaCo₂'s electrons didn't settle in the same state in all of its runs.", "r²SCAN itself gives a formation energy of −0.104 eV per atom, from ferromagnetic fcc Co (space group Fm-3m, lower in r²SCAN than its usual form).", "Cohesive energy by the RPA: 5.54 ± 0.42 eV per atom, from free atoms, without zero-point motion. For comparison, it gives 8.1 ± 0.3 for bcc Ta and 4.2 ± 0.6 for ferromagnetic hcp Co, in eV per atom.", "r²SCAN itself gives a cohesive energy of 5.91 eV per atom. All of these leave out spin–orbit coupling, which lowers a free atom of Ta, whose shell is open. That alone would make a measured cohesive energy lower, by up to about 0.21 eV per atom.", "TaCo₂ was run with spin, in the magnetic order that it was relaxed in, and r²SCAN's orbitals give it up to 1.5 μB on an atom."]}, "run_times": {"this_calculation": ["Choice of k-meshes: 2 s on 4 vCPUs (AMD EPYC).", "VASP, r²SCAN ground state, 2 runs (6 atoms, spin-polarised): 38 s (3×3×3 k-mesh) and 4.2 min (12×12×12 k-mesh) on 16 vCPUs (AMD EPYC).", "VASP, RPA@r²SCAN total energy with its ground state (6 atoms, 3×3×3 k-mesh, 460 eV cutoff, all bands, 307 eV response cutoff, spin-polarised): 34 min on 32 vCPUs (Intel Xeon).", "VASP, RPA@r²SCAN total energy at reduced cutoffs with its ground state, 2 runs (6 atoms, 380 eV cutoff, bands to 220 eV, 150 eV response cutoff, spin-polarised): 7.6 min (3×3×3 k-mesh) and 8.9 min (32 k-points) on 16 vCPUs (AMD EPYC).", "VASP, RPA@r²SCAN total energy at reduced cutoffs with its ground state (6 atoms, 4×4×4 k-mesh, 380 eV cutoff, bands to 220 eV, 150 eV response cutoff, spin-polarised): 16 min on 32 vCPUs (AMD EPYC).", "Together these used 32 vCPU-hours."]}}